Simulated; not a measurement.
{"material": "amorphous SiO₂/largely crystalline HfO₂ with an oxide layer of 50% Ce and 50% Ti", "family": "dipole layers between amorphous silica and largely crystalline hafnia", "design": {"dopant": "Ti", "codopant": "Ce", "share": 50}, "added_cations_1e14_per_cm2": {"Ce": 3.63, "Ti": 3.63}, "method": "Learned potentials made this structure. NEP89 quenched the two films, and PET-MAD relaxed them, and then, with every mass set to 25 u, melted the middle of the stack at 5000 K, held it at 3200 K for 4.5 ps, cooled it to 1400 K in 9 ps and then to 100 K, and relaxed it. r²SCAN at 500 eV (PAW, Γ point, dipole correction) then relaxed it for up to 12 steps, towards 0.12 eV/Å. Atoms tagged 0 stayed where the potentials put them, and those tagged 2 moved as one body. The undoped stacks' and crystalline oxides' values were calculated beforehand in the DFT code, with the same PAW files. A threshold shift is the vacuum step of a blank, which is the same stack with a layer of HfO₂, less this stack's.", "check_against_measurements": "This method missed its check: for six elements, differences between mean shifts were 0.32 V off, where 0.25 was allowed and predicting no change gives 0.44. That supports a large change's direction, and not its size. The other quantities are unchecked. No measured shift was compared for Ce. Measured with Ti alone, in other stacks: about +0.25 V for 1 nm of its oxide (Maeng et al., Applied Physics Letters 96, 082905, 2010).", "limits": "There is no silicon channel, gate metal or fixed charge, and the layer was put at the interface by hand. The potentials have no explicit long-range electrostatics. PET-MAD's energies favour large dipoles more than r²SCAN's do, so it probably exaggerates differences between layers. The slab's free faces can set its gap. The melt's height is fixed by an assumed volume for each oxide, which the added thickness mostly repeats.", "note": "This is one small glass. Its step scatters from glass to glass by 0.6 to 1.2 V, depending on the layer, so only the mean of many is a prediction. A state's shares are as the DFT code divides it among the atoms, and another division would give other shares.", "zero_of_the_shifts": "The blank only adds HfO₂ to HfO₂, which should shift nothing, yet its vacuum step lies 0.26 ± 0.05 V from that of the stack with no layer, for an unknown cause. So the zero of these shifts is unsure by about that much, and those from the blank were mostly more negative than the measured ones.", "threshold_shift_of_all_cells_V": {"mean": -0.348, "standard_error": 0.055, "cells": 124, "mean_from_the_stack_with_no_layer": -0.085}, "r2SCAN": {"vacuum_step_hafnia_less_silica_eV": -1.16, "slab_gap_eV": 1.47, "highest_filled_state_shares": {"Si": 0.0, "O": 0.95, "Hf": 0.05, "Ti": 0.0, "Ce": 0.0}, "lowest_empty_state_shares": {"Si": 0.0, "O": 0.03, "Hf": 0.0, "Ti": 0.0, "Ce": 0.96}, "threshold_shift_V": -0.534, "largest_force_left_eV_per_angstrom": 0.074, "dopants": {"Ce": {"effective_coordination_number": 4.96, "oxygen_bond_angstrom": 2.217, "share_of_its_oxygens_on_Si": 0.42, "share_of_its_oxygens_on_Hf": 0.42}, "Ti": {"effective_coordination_number": 4.25, "oxygen_bond_angstrom": 1.871, "share_of_its_oxygens_on_Si": 0.38, "share_of_its_oxygens_on_Hf": 0.31}}, "Si_O_Si_bridges": 39, "oxygens_on_one_Si": 18, "O_O_bonds": 0}, "structure_from_the_learned_potentials": {"cell_angstrom": [10.5, 10.5, 29.0], "elements": "Si O O O O O Si O O O O O Si Si O Si O O O Si O O O Si O Si Si Si O O Si Si O Si Si Si O O O Si Si O Si O O Si O O O O O Si O Si O O O O Si O Si O Si O O O O O O O O O O O O O O O Hf Hf O O O O O Hf Hf Hf Hf O O O O O O O Hf O Hf Hf O Hf O Hf Hf O O O O O Hf O O O O O O Hf O O O Hf O O Hf Hf O Hf O O Hf O Hf Hf O Hf O O O O O O Hf Hf O Ti O Ti O Ce O Ce O O Ce O O O Ti Ce Ti O O O O O O O", "tags": "110111110011111110000100100001110110001000001000001010101010001011100111111222121221212111212211212222212221112112122112121111122212212211122211111111111111111111111111", "positions_angstrom": [[0.091, 2.934, 11.362], [8.833, 5.349, 20.144], [5.498, 1.942, 7.706], [5.804, 8.082, 11.808], [1.535, 4.732, 15.568], [3.844, 7.488, 9.973], [2.58, 6.696, 9.395], [4.405, 4.179, 11.795], [8.62, 5.064, 6.607], [3.021, 6.167, 7.913], [1.757, 0.394, 11.482], [6.924, 4.461, 10.951], [4.983, 8.511, 10.493], [2.847, 5.417, 14.902], [4.665, 1.872, 17.818], [7.581, 1.876, 19.198], [6.216, 1.512, 19.996], [2.45, 4.68, 5.704], [6.457, 4.384, 7.935], [3.416, 8.642, 6.168], [3.221, 0.674, 7.346], [8.356, 5.692, 9.117], [1.993, 8.897, 6.963], [6.089, 3.212, 6.884], [8.618, 6.972, 14.154], [8.752, 9.887, 7.229], [2.376, 6.126, 6.398], [6.188, 8.374, 7.718], [5.011, 3.895, 5.88], [3.65, 1.651, 9.838], [2.817, 4.578, 11.809], [3.326, 0.674, 11.158], [9.232, 0.253, 5.929], [8.321, 5.223, 10.668], [5.331, 1.068, 16.561], [0.744, 7.982, 7.49], [3.233, 3.182, 7.699], [9.786, 8.64, 7.401], [1.188, 7.524, 9.043], [7.53, 5.58, 7.722], [8.826, 3.444, 6.508], [0.48, 1.343, 7.546], [0.002, 1.269, 5.987], [3.533, 9.895, 5.137], [9.654, 4.306, 11.163], [3.462, 3.5, 6.1], [7.404, 2.807, 6.036], [4.726, 8.61, 7.101], [8.807, 0.345, 8.548], [3.287, 2.171, 5.193], [3.643, 7.119, 18.031], [3.953, 1.818, 8.248], [3.603, 9.388, 13.784], [2.821, 0.724, 5.74], [2.306, 5.618, 10.61], [9.991, 2.781, 5.58], [3.983, 1.192, 12.577], [9.069, 2.975, 8.05], [6.011, 4.083, 12.262], [6.768, 6.92, 7.3], [9.789, 1.638, 8.607], [0.836, 6.633, 6.56], [4.466, 0.265, 13.842], [7.237, 9.408, 7.054], [4.179, 9.873, 10.729], [10.43, 2.033, 10.013], [1.653, 3.416, 11.644], [3.229, 7.18, 5.486], [1.272, 0.677, 5.226], [6.51, 2.649, 12.812], [10.498, 8.776, 11.869], [6.099, 8.618, 9.303], [6.162, 7.028, 17.859], [8.833, 2.153, 20.23], [7.0, 3.282, 18.605], [10.005, 5.421, 23.814], [1.948, 5.427, 23.853], [7.516, 3.678, 22.045], [2.498, 2.158, 18.313], [0.8, 0.171, 23.434], [8.698, 10.243, 13.149], [10.042, 3.67, 21.856], [1.949, 8.92, 23.853], [0.269, 9.99, 17.986], [4.749, 5.433, 23.795], [10.117, 0.115, 19.743], [3.38, 8.925, 22.318], [10.3, 3.768, 19.691], [2.348, 5.54, 18.691], [3.664, 3.962, 18.379], [4.751, 1.932, 23.796], [2.958, 0.152, 18.468], [10.042, 7.172, 21.857], [4.791, 7.177, 21.836], [0.888, 8.919, 20.075], [3.656, 1.974, 20.192], [8.633, 5.428, 22.341], [10.087, 1.922, 12.522], [8.632, 1.928, 22.341], [0.8, 7.173, 23.435], [7.518, 7.18, 22.045], [6.041, 0.181, 23.428], [4.75, 8.93, 23.792], [2.104, 8.826, 18.446], [0.801, 3.672, 23.435], [2.262, 0.173, 22.035], [4.79, 3.676, 21.84], [0.821, 1.863, 19.611], [6.093, 8.967, 19.636], [1.032, 7.074, 18.216], [6.042, 3.679, 23.428], [9.308, 4.068, 17.837], [6.867, 5.259, 16.349], [7.19, 5.43, 23.858], [3.602, 8.822, 20.085], [2.264, 3.676, 22.038], [10.005, 8.929, 23.812], [0.1, 0.094, 16.072], [3.565, 5.665, 20.259], [1.952, 1.922, 23.853], [4.252, 0.915, 15.331], [6.042, 7.18, 23.425], [4.272, 4.92, 15.526], [0.982, 7.473, 14.112], [5.004, 7.2, 19.649], [7.605, 5.361, 18.333], [3.195, 7.003, 15.305], [3.381, 1.925, 22.321], [7.192, 1.932, 23.863], [7.514, 0.182, 22.046], [5.123, 3.456, 19.663], [7.19, 8.932, 23.859], [3.38, 5.428, 22.321], [4.759, 0.068, 19.502], [2.261, 7.175, 22.034], [8.632, 8.931, 22.339], [8.766, 7.057, 18.194], [0.877, 5.434, 20.119], [6.055, 5.338, 19.706], [4.789, 0.178, 21.84], [10.01, 1.922, 23.809], [10.04, 0.169, 21.854], [10.134, 7.199, 19.734], [0.052, 3.516, 16.278], [8.778, 9.612, 16.13], [5.139, 6.489, 16.242], [0.881, 10.183, 14.181], [2.286, 8.583, 14.75], [1.913, 9.255, 16.352], [7.19, 8.52, 13.35], [6.003, 7.508, 15.122], [7.596, 8.978, 17.801], [9.098, 4.29, 14.862], [9.609, 1.796, 15.537], [10.402, 6.813, 12.561], [5.637, 10.178, 17.421], [1.22, 3.889, 18.125], [6.471, 5.149, 13.416], [7.733, 5.439, 14.725], [7.867, 1.577, 14.115], [0.204, 10.48, 12.525], [2.582, 5.303, 13.257], [8.312, 0.634, 18.463], [1.283, 1.806, 16.677], [6.064, 10.41, 13.754], [6.686, 1.665, 15.925], [8.868, 8.938, 20.123], [8.528, 6.579, 11.524]]}, "structure_after_r2SCAN": {"cell_angstrom": [10.5, 10.5, 29.0], "elements": "Si O O O O O Si O O O O O Si Si O Si O O O Si O O O Si O Si Si Si O O Si Si O Si Si Si O O O Si Si O Si O O Si O O O O O Si O Si O O O O Si O Si O Si O O O O O O O O O O O O O O O Hf Hf O O O O O Hf Hf Hf Hf O O O O O O O Hf O Hf Hf O Hf O Hf Hf O O O O O Hf O O O O O O Hf O O O Hf O O Hf Hf O Hf O O Hf O Hf Hf O Hf O O O O O O Hf Hf O Ti O Ti O Ce O Ce O O Ce O O O Ti Ce Ti O O O O O O O", "tags": "110111110011111110000100100001110110001000001000001010101010001011100111111222121221212111212211212222212221112112122112121111122212212211122211111111111111111111111111", "positions_angstrom": [[0.038, 2.982, 11.334], [8.647, 5.631, 19.825], [5.498, 1.942, 7.706], [5.729, 8.171, 11.805], [1.415, 4.981, 15.365], [3.806, 7.463, 10.013], [2.552, 6.716, 9.365], [4.315, 4.248, 11.636], [8.62, 5.064, 6.607], [3.021, 6.167, 7.913], [1.674, 0.392, 11.327], [6.858, 4.523, 10.809], [4.928, 8.534, 10.467], [2.749, 5.615, 14.71], [4.52, 2.185, 17.545], [7.411, 2.148, 18.861], [6.057, 1.778, 19.677], [2.45, 4.68, 5.704], [6.457, 4.384, 7.935], [3.416, 8.642, 6.168], [3.221, 0.674, 7.346], [8.392, 5.74, 9.081], [1.993, 8.897, 6.963], [6.089, 3.212, 6.884], [8.506, 7.122, 14.063], [8.752, 9.887, 7.229], [2.376, 6.126, 6.398], [6.188, 8.374, 7.718], [5.011, 3.895, 5.88], [3.603, 1.705, 9.808], [2.735, 4.623, 11.694], [3.242, 0.69, 11.054], [9.232, 0.253, 5.929], [8.281, 5.249, 10.609], [5.205, 1.368, 16.319], [0.744, 7.982, 7.49], [3.233, 3.182, 7.699], [9.786, 8.64, 7.401], [1.177, 7.559, 9.038], [7.53, 5.58, 7.722], [8.826, 3.444, 6.508], [0.48, 1.343, 7.546], [0.002, 1.269, 5.987], [3.533, 9.895, 5.137], [9.607, 4.342, 11.102], [3.462, 3.5, 6.1], [7.404, 2.807, 6.036], [4.726, 8.61, 7.101], [8.807, 0.345, 8.548], [3.287, 2.171, 5.193], [3.508, 7.376, 17.7], [3.953, 1.818, 8.248], [3.53, 9.549, 13.616], [2.821, 0.724, 5.74], [2.18, 5.608, 10.501], [9.991, 2.781, 5.58], [3.894, 1.307, 12.418], [9.069, 2.975, 8.05], [5.906, 4.182, 12.1], [6.768, 6.92, 7.3], [9.789, 1.638, 8.607], [0.836, 6.633, 6.56], [4.394, 0.421, 13.685], [7.237, 9.408, 7.054], [4.108, 9.898, 10.621], [10.395, 2.024, 10.026], [1.592, 3.448, 11.615], [3.229, 7.18, 5.486], [1.272, 0.677, 5.226], [6.406, 2.762, 12.659], [10.373, 8.777, 11.728], [6.069, 8.607, 9.302], [6.029, 7.291, 17.59], [8.649, 2.432, 19.9], [6.839, 3.562, 18.289], [9.796, 5.706, 23.484], [1.739, 5.712, 23.523], [7.307, 3.964, 21.715], [2.347, 2.425, 18.014], [0.591, 0.456, 23.104], [8.598, 10.38, 12.845], [9.833, 3.956, 21.526], [1.74, 9.206, 23.523], [0.063, 10.206, 17.671], [4.54, 5.718, 23.465], [9.941, 0.399, 19.432], [3.171, 9.211, 21.988], [10.125, 4.039, 19.39], [2.162, 5.81, 18.358], [3.486, 4.242, 18.093], [4.542, 2.217, 23.466], [2.814, 0.426, 18.147], [9.833, 7.458, 21.527], [4.582, 7.463, 21.506], [0.708, 9.222, 19.783], [3.476, 2.242, 19.873], [8.424, 5.714, 22.011], [10.012, 2.017, 12.504], [8.423, 2.214, 22.011], [0.591, 7.459, 23.105], [7.309, 7.466, 21.715], [5.832, 0.466, 23.098], [4.54, 9.215, 23.462], [1.956, 9.103, 18.176], [0.592, 3.958, 23.106], [2.053, 0.458, 21.705], [4.58, 3.961, 21.51], [0.636, 2.117, 19.284], [5.91, 9.225, 19.332], [0.874, 7.377, 17.913], [5.833, 3.965, 23.098], [9.147, 4.342, 17.531], [6.74, 5.505, 16.084], [6.98, 5.716, 23.528], [3.418, 9.092, 19.771], [2.055, 3.961, 21.708], [9.796, 9.214, 23.483], [-0.036, 0.318, 15.79], [3.342, 5.989, 19.929], [1.742, 2.207, 23.523], [4.124, 1.16, 15.108], [5.833, 7.466, 23.095], [4.16, 5.126, 15.356], [0.842, 7.587, 14.002], [4.822, 7.457, 19.354], [7.444, 5.631, 18.062], [3.098, 7.206, 15.048], [3.172, 2.21, 21.991], [6.983, 2.217, 23.533], [7.305, 0.467, 21.716], [4.955, 3.709, 19.341], [6.98, 9.217, 23.529], [3.171, 5.713, 21.991], [4.591, 0.338, 19.224], [2.052, 7.461, 21.704], [8.423, 9.216, 22.009], [8.613, 7.338, 17.87], [0.684, 5.717, 19.775], [5.858, 5.595, 19.401], [4.58, 0.464, 21.51], [9.8, 2.208, 23.479], [9.831, 0.454, 21.524], [9.967, 7.488, 19.415], [-0.082, 3.732, 16.022], [8.583, 9.903, 15.713], [4.985, 6.755, 16.021], [0.734, 10.259, 13.943], [2.16, 8.786, 14.533], [1.823, 9.504, 16.099], [7.171, 8.705, 13.266], [5.852, 7.819, 14.939], [7.44, 9.242, 17.52], [9.032, 4.448, 14.535], [9.44, 2.015, 15.37], [10.348, 6.815, 12.478], [5.51, 10.476, 17.16], [1.05, 4.126, 17.838], [6.318, 5.286, 13.232], [7.627, 5.56, 14.495], [7.784, 1.71, 13.93], [0.057, 10.512, 12.287], [2.504, 5.448, 13.08], [8.146, 0.904, 18.131], [1.17, 2.04, 16.353], [5.993, 10.578, 13.63], [6.551, 1.976, 15.682], [8.671, 9.217, 19.771], [8.461, 6.578, 11.508]]}, "run_times": ["melt and quench of 2 cells with the learned potential PET-MAD, 64 runs (168 atoms): 2,435 to 5,540 s each on 4 vCPUs (AMD EPYC, Intel Xeon).", "r²SCAN relaxation, 128 runs (168 atoms): 388 to 6,854 s each on 16 vCPUs (AMD EPYC, Intel Xeon).", "HSE06 single point, 3 runs (168 atoms): 588 to 840 s each on 16 vCPUs (AMD EPYC)."]}